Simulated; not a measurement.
{"material": "amorphous Si₅₂N₂₈C₂₀ at 2.580 g/cm³", "family": "covalent amorphous films", "design": {"base": "Si", "second": "N", "second_percent": 28, "third": "C", "third_percent": 20, "fourth": null, "fourth_percent": 0, "packing": 94}, "nominal_atomic_percent": {"C": 20.0, "N": 28.0, "Si": 52.0}, "method": "One cell of this glass, which learned potentials quenched from the melt and DFT then relaxed. One cell's values scatter about the glass's. Springs hindered gas molecules from forming while it was hot, and where there is Si they also hinder any O from bonding to C or H. The density is an input. So fast a quench leaves far more dangling bonds than a real film has, and the composition may really crystallise or unmix. VASP then calculated the cells in r²SCAN+rVV10 at one k-point, without spin. A cell counts as relaxed if no force is over 0.15 eV/Å. A learned potential proposes how the ions follow a strain or a field, and directions in which it slides are pinned. That can leave one cell's modulus a fifth too high. The moduli are Voigt's averages, an upper bound. Neighbours are counted within 0.4 Å of the sum of their covalent radii but not across four-membered rings, and their means are over the atoms other than hydrogen. The mean bond length averages each kind of bond's median, and leaves out bonds to hydrogen. The formation energy is from the elements' crystals and molecules, whose runs had their own cutoff and k-meshes, with no correction. The electrons' responses are plain r²SCAN's. The spectrum is of independent electrons on a finer mesh, with the empty bands raised by HSE06's shift. The index is at 633 nm, from ε∞ in a finite field, with that spectrum's dispersion. A defect's absorption can pull a cell's index below √ε∞.", "check_against_measurements": {"summary": "Against measurements on deposited films, at their measured densities, this method's mean error, and its root-mean-square error in a change, were: Young's modulus 15% high and 31% (9 cases, and 4 with no value); index 31% high and 76% (10 cases, and 7 with no value); dielectric constant κ 4% low and 23% (13 cases, and 1 with no value). Over amorphous materials of all sorts, they were 1% high and 2% for 50 bond lengths, and 1% high and 13% for 53 coordination numbers. The index did no better than predicting no change. No formation energy or thermal conductivity was compared.", "properties": {"Young's modulus": {"bar": "missed, with an error in a change of 31%, against a bar of 22% and 143% for predicting no change", "least_change_taken_as_resolved": "37%"}, "dielectric constant κ": {"bar": "missed, with an error in a change of 23%, against a bar of 15% and 40% for predicting no change", "least_change_taken_as_resolved": "27%"}, "mean bond length": {"bar": "missed, with an error in a change of 2.7% among films, against a bar of 2% and 22% for predicting no change", "least_change_taken_as_resolved": "4%"}, "mean coordination number": {"bar": "missed, with an error in a change of 13% (15% among films), against a bar of 10% and 69% for predicting no change", "least_change_taken_as_resolved": "17%"}}, "failed": {"refractive index": "an error in a change of 76%, against a bar of 3.5% and 18% for predicting no change"}}, "atoms_in_the_cell": {"C": 20, "N": 28, "Si": 52}, "density_g_per_cm3": 2.58, "youngs_modulus_gpa": 211.691, "mean_coordination": 3.64, "mean_bond_length_angstrom": 1.912, "formation_energy_ev_per_atom": -0.348, "pressure_gpa": -9.675, "static_dielectric_constant": 10.824, "refractive_index": 2.679, "bulk_modulus_gpa": 100.258, "shear_modulus_gpa": 92.193, "electronic_dielectric_constant": 6.814, "hse06_gap_between_levels_at_gamma_ev": 0.929, "failures": [], "structure_from_the_learned_potential": {"cubic_cell_side_angstrom": 11.044, "positions_angstrom": {"C": [[4.272, 3.032, 5.413], [7.61, 3.929, 1.816], [1.35, 0.26, 9.836], [2.069, 1.062, 2.21], [4.865, 4.418, 0.322], [9.533, 1.632, 10.358], [1.201, 6.82, 5.468], [3.888, 0.169, 4.725], [2.046, 9.272, 1.246], [6.915, 4.604, 4.959], [0.916, 3.162, 4.307], [6.826, 1.319, 4.001], [3.954, 1.185, 8.113], [2.342, 5.535, 8.148], [4.772, 10.414, 1.819], [9.765, 5.221, 6.166], [7.447, 3.315, 9.856], [6.836, 2.24, 6.959], [4.808, 7.507, 0.993], [2.47, 3.83, 1.427]], "N": [[7.608, 10.15, 6.373], [7.533, 7.364, 5.805], [1.282, 8.352, 9.019], [4.174, 5.81, 6.192], [10.841, 6.647, 9.913], [5.015, 6.46, 9.148], [9.67, 7.577, 4.315], [9.734, 9.58, 9.64], [7.002, 1.033, 0.73], [7.161, 6.234, 10.814], [7.269, 6.976, 2.706], [4.993, 5.21, 3.228], [2.518, 9.92, 7.264], [9.174, 2.697, 5.068], [7.319, 5.451, 7.877], [7.148, 9.156, 0.221], [7.45, 8.223, 8.616], [7.527, 0.122, 9.056], [9.836, 4.995, 3.233], [10.703, 2.856, 1.757], [10.683, 11.037, 0.953], [5.063, 3.928, 8.088], [2.601, 6.271, 10.779], [4.005, 1.48, 0.015], [3.685, 9.746, 9.986], [4.602, 2.36, 2.615], [9.865, 8.039, 7.258], [2.587, 6.332, 2.63]], "Si": [[1.271, 2.771, 2.432], [1.56, 6.692, 9.468], [6.794, 3.786, 8.221], [3.736, 9.146, 0.639], [1.418, 7.056, 3.7], [2.232, 9.791, 8.932], [6.118, 10.614, 0.545], [10.598, 8.201, 8.923], [10.632, 6.093, 0.549], [1.545, 3.818, 7.814], [0.916, 1.525, 5.382], [7.98, 7.937, 4.137], [2.342, 3.414, 5.559], [10.545, 0.064, 10.213], [6.714, 7.538, 0.945], [4.561, 0.222, 9.88], [4.24, 5.448, 7.96], [4.792, 9.796, 3.68], [10.279, 3.95, 7.582], [4.199, 6.989, 2.721], [1.878, 5.592, 1.174], [7.066, 10.245, 4.612], [2.384, 5.834, 6.297], [10.466, 7.004, 5.892], [4.911, 2.485, 7.158], [8.129, 8.497, 7.0], [7.723, 1.465, 10.238], [2.115, 0.188, 3.894], [7.965, 9.499, 9.702], [7.625, 1.842, 2.184], [4.24, 3.977, 2.058], [3.348, 0.103, 6.626], [7.884, 5.667, 6.219], [6.782, 6.648, 9.09], [2.3, 1.894, 9.05], [10.346, 6.678, 2.95], [10.235, 4.061, 4.658], [3.883, 1.06, 1.675], [1.36, 10.919, 0.884], [4.897, 1.712, 4.202], [3.405, 3.125, 10.844], [4.336, 6.176, 10.772], [9.578, 4.231, 1.669], [6.934, 5.213, 3.123], [1.968, 9.124, 3.018], [9.842, 1.478, 1.222], [7.817, 0.599, 7.358], [5.012, 4.744, 5.064], [7.457, 2.711, 5.191], [9.854, 1.822, 6.482], [9.386, 3.418, 9.797], [6.766, 4.435, 0.17]]}}, "structure_relaxed_by_dft": {"cubic_cell_side_angstrom": 11.044, "positions_angstrom": {"C": [[4.259, 3.001, 5.4], [7.62, 3.922, 1.807], [1.342, 0.274, 9.831], [2.09, 1.093, 2.177], [4.866, 4.424, 0.326], [9.522, 1.603, 10.365], [1.212, 6.877, 5.521], [3.839, 0.102, 4.673], [2.05, 9.298, 1.236], [6.905, 4.592, 4.956], [0.933, 3.185, 4.312], [6.821, 1.295, 4.005], [3.956, 1.172, 8.102], [2.346, 5.545, 8.188], [4.761, 10.395, 1.8], [9.764, 5.211, 6.17], [7.409, 3.289, 9.852], [6.833, 2.24, 6.951], [4.833, 7.504, 0.994], [2.479, 3.882, 1.449]], "N": [[7.598, 10.146, 6.365], [7.534, 7.357, 5.792], [1.267, 8.355, 9.038], [4.142, 5.78, 6.195], [10.845, 6.659, 9.968], [5.029, 6.445, 9.154], [9.688, 7.544, 4.329], [9.714, 9.574, 9.633], [7.016, 1.016, 0.732], [7.163, 6.225, 10.811], [7.287, 6.966, 2.712], [4.999, 5.234, 3.224], [2.493, 9.906, 7.257], [9.171, 2.702, 5.034], [7.322, 5.438, 7.872], [7.143, 9.157, 0.21], [7.436, 8.215, 8.607], [7.5, 0.117, 9.037], [9.853, 4.986, 3.209], [10.734, 2.857, 1.712], [10.693, 11.016, 0.963], [5.061, 3.919, 8.076], [2.619, 6.301, 10.809], [4.017, 1.495, 11.038], [3.677, 9.741, 9.973], [4.615, 2.364, 2.599], [9.849, 8.021, 7.278], [2.625, 6.408, 2.683]], "Si": [[1.28, 2.803, 2.423], [1.562, 6.705, 9.51], [6.805, 3.763, 8.223], [3.743, 9.127, 0.622], [1.436, 7.099, 3.745], [2.213, 9.793, 8.934], [6.123, 10.611, 0.547], [10.58, 8.192, 8.947], [10.643, 6.167, 0.622], [1.535, 3.83, 7.78], [0.849, 1.464, 5.335], [8.003, 7.917, 4.137], [2.326, 3.221, 5.613], [10.522, 0.057, 10.211], [6.736, 7.531, 0.934], [4.561, 0.224, 9.871], [4.249, 5.425, 7.985], [4.83, 9.744, 3.661], [10.25, 3.949, 7.623], [4.261, 6.994, 2.724], [1.894, 5.653, 1.223], [7.086, 10.258, 4.605], [2.41, 6.029, 6.405], [10.451, 6.986, 5.921], [4.916, 2.476, 7.155], [8.118, 8.487, 6.996], [7.721, 1.463, 10.224], [2.059, 0.192, 3.844], [7.947, 9.502, 9.687], [7.634, 1.862, 2.177], [4.245, 3.988, 2.05], [3.336, 0.081, 6.614], [7.89, 5.651, 6.215], [6.792, 6.63, 9.087], [2.292, 1.898, 9.047], [10.379, 6.654, 2.976], [10.234, 4.076, 4.647], [3.894, 1.064, 1.652], [1.373, 10.97, 0.846], [4.894, 1.675, 4.175], [3.415, 3.152, 10.834], [4.357, 6.173, 10.787], [9.629, 4.27, 1.546], [6.975, 5.195, 3.116], [1.764, 9.159, 2.973], [9.854, 1.475, 1.209], [7.818, 0.602, 7.348], [5.008, 4.727, 5.056], [7.456, 2.706, 5.187], [9.855, 1.854, 6.477], [9.392, 3.472, 9.93], [6.761, 4.411, 0.164]]}}, "run_times": ["melt and quenches on learned NEPs in LAMMPS, and an anneal on PET-MAD-S 1.6, 6 runs (100 atoms): 2,226 to 4,268 s each on 4 vCPUs (AMD EPYC, Intel Xeon).", "r²SCAN+rVV10 relaxation in VASP, 6 runs (100 atoms): 383 to 1,386 s each on 16 vCPUs (AMD EPYC, Intel Xeon).", "r²SCAN response to a field in VASP, 3 runs (100 atoms): 1,623 to 2,939 s each on 16 vCPUs (AMD EPYC).", "r²SCAN response to a field in VASP (again, by damped steps, as the Born charges had missed their sum rule) (100 atoms): 4,734 s on 16 vCPUs (AMD EPYC).", "r²SCAN+rVV10 force constants in VASP, 3 runs (100 atoms): 532 to 638 s each on 16 vCPUs (AMD EPYC, Intel Xeon).", "r²SCAN+rVV10 elastic constants in VASP, 6 runs (100 atoms): 589 to 1,029 s each on 16 vCPUs (AMD EPYC, Intel Xeon).", "HSE06 levels in VASP, 4 runs (100 atoms): 75 to 672 s each on 16 vCPUs (AMD EPYC).", "r²SCAN optical spectrum in VASP, 4 runs (100 atoms): 395 to 504 s each on 16 vCPUs (AMD EPYC, Intel Xeon).", "r²SCAN response to a field in VASP, with no result: 55 s on 16 vCPUs (Intel Xeon)."]}